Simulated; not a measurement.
{"formula": "SrLaAsSe", "space_group": "R3m", "property": "point defect", "of": {"defect": "Sr vacancy"}, "method": {"name": "DD-RSH-CAM supercell at one k-point, with the atoms held where r²SCAN+rVV10 left them after a search in PBEsol, and corrected for its size", "program": "VASP 6.6.1, with our DFT code for the band gap and the permittivities, and pydefect 0.10.1 for the correction"}, "notes": ["Charges from +4 to −2 were calculated, in a supercell of 48 atoms whose images lie 11.7 Å apart. There, at one mean-value k-point, away from Γ, VASP relaxed 28 defect structures with PBEsol, and then, with r²SCAN+rVV10, the best at each charge that the defect held. A relaxation stops, often at its first step in the second functional, once it is predicted to gain under 4 meV more in the first or 8 meV in the second, and that gain is counted. One that runs out of steps may have up to 50 meV left. The size correction (after Kumagai and Oba) uses a static permittivity of 14.8 to 19.6 by axis.", "The remaining notes are on the crystal's structure and ground state.", "The gap in r²SCAN+rVV10 is typically 20 to 30% too narrow, by our tests."], "caution": "Some of these results are doubtful; see the notes after them.", "structure": {"cell": {"a": 4.402, "c": 21.583}, "sites": [["Sr", "3a", 0, 0, 0], ["La", "3a", 0, 0, 0.4933], ["As", "3a", 0, 0, 0.753], ["Se", "3a", 0, 0, 0.2456]], "relaxed_in": "r²SCAN+rVV10", "starting_structure": "a calculated one from the Alexandria database"}, "values": {"host_band_gap_eV": 1.47, "stable_charges": null, "transition_levels": [{"charges": "+4/+2", "above_valence_band_eV": null, "below_conduction_band_eV": null}, {"charges": "+2/-2", "above_valence_band_eV": 0.78, "below_conduction_band_eV": 0.69}]}, "ground_state": {"method": "r²SCAN+rVV10", "program": "our DFT code", "energy_above_hull_meV_per_atom": 65, "magnetic_order": "none"}, "notes_on_the_results": {"notes": ["VASP then ran DD-RSH-CAM on seven of the defect's structures and on the perfect cell, with the atoms held. Those are the states that were stable in r²SCAN or might become so, and the hybrid hasn't tested any other charge. The valence-band top is the perfect cell's highest level, moved by r²SCAN's step from its k-point to the true top, and the gap of 1.5 eV is DD-RSH-CAM's by our DFT code. DD-RSH-CAM's share of exact exchange falls from 100% at short range to 13% at long range, which is the inverse of the crystal's electronic permittivity, and is half way between at 0.4 Å.", "As the Fermi level rises through the gap, the defect's charge seems to go from +4 to +2, then −2. (+4/+2) isn't settled: at a charge of +3, no state was found that holds its electron, but with a calculated band mass of 0.36 free-electron masses that would be bound too tightly for a hydrogen-like model. Whatever that state's energy, the charges +4 and +2 cross 0.03 eV above the valence-band top and 1.44 eV below the conduction-band bottom. The charge of +2 may not be stable at all, since the state at a charge of +3 may lie lower. (+2/−2) lies 0.78 eV above the valence-band top and 0.69 eV below the conduction-band bottom. It takes more than one electron at once (negative U), and there the charge +1 lies 0.36 eV higher, 0 lies 0.88 eV higher and −1 lies 0.19 eV higher.", "Counting from the valence-band top, the study from r²SCAN+rVV10's energies, in HSE06's gap of 1.4 eV, has (+2/−2) unsettled at 0.57 eV. Not all of that study's levels are settled.", "At a charge of −2, its 3 nearest As (at first 3.15 Å away) move about 0.05 Å outwards, and its 3 nearest Se (at first 3.17 Å away) move about 0.1 Å outwards. At a charge of +2, one As atom nearby moves 2.5 Å towards the site, and then has 2 As at 2.51 Å. At a charge of +4, one As atom nearby moves 3.5 Å, into the empty site, and then has 2 As at 2.46 Å and 1 Se at 2.75 Å.", "At a charge of 0 or above, the vacancy's holes can bond the anions around it in many ways. So further starting structures brought those anions together, or moved one towards the empty site. The most promising new structures, if any, were also relaxed in r²SCAN+rVV10, and count where it finds them clearly lower. A still lower one isn't ruled out. Much of the conduction-band bottom lies on La, whose 4f levels r²SCAN+rVV10 misplaces, so the defect's levels are less sure than usual.", "At a charge of +4 it has in effect become As on Sr's site beside a vacancy of As. No barrier to that change was calculated, so a plain vacancy may persist, with other levels. Only the nearest neighbours are listed, so longer bonds may be left out.", "The study in r²SCAN has these doubts, which the hybrid hasn't tested. With the Fermi level at the valence-band top, La on Sr's site and a distant vacancy of La together cost 0.8 eV less, so there this vacancy may turn into such a pair."], "on_the_method": {"known_error": "This sort of defect wasn't checked systematically, but donors' levels deeper than 0.1 eV were 0.4 eV from measured ones on average, and anion vacancies' 0.2 eV."}}, "run_times": {"this_property": ["Our DFT code, r²SCAN DFPT permittivity and Born charges with their ground state (4 atoms, 196 k-points, further k-points of its own for the field's response): 71 s on 4 vCPUs (AMD EPYC).", "Our DFT code, RPA@r²SCAN dielectric matrix at one q-point with its ground state (4 atoms, 4 k-points, 1,084 empty bands, 150 eV screening cutoff): 10 s on 16 vCPUs (Intel Xeon).", "Our DFT code, DD-RSH-CAM single point (4 atoms, 108 k-points): 30 s on 16 vCPUs (Intel Xeon).", "Our DFT code, r²SCAN single point, 2 runs (4 atoms): 5 s (108 k-points) and 9 s (338 k-points) on 4 vCPUs (AMD EPYC).", "Our DFT code, r²SCAN single point with band energies, 3 runs (4 atoms): from 5 s (108 k-points, bands at 8 k-points) to 11 s (108 k-points, bands at 69 k-points) on 4 vCPUs (AMD EPYC), summing to 24 s.", "Our DFT code, HSE06 single point (4 atoms, 108 k-points): 16 s on 16 vCPUs (AMD EPYC).", "Our DFT code, r²SCAN DFPT Γ-point phonons, permittivity and Born charges with their ground state (4 atoms, 196 k-points, further k-points of its own for the field's response): 23 s on 16 vCPUs (AMD EPYC).", "pydefect, finite-size charge corrections, 35 runs: 2 to 4 s each on 4 vCPUs, summing to 87 s.", "Its runs, timed or not, include those on the perfect crystal, and the semilocal search for the defect's structures."]}}